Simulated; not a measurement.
{"formula": "C11H12Cl2N2OS", "space_group": "P-1", "property": "relaxed structure and formation energy", "method": {"name": "r²SCAN+rVV10", "program": "dft", "known_error": "On molecular and organic crystals with hydrogen in our tests, none with a Hubbard U, it put 14 formation energies 0.1 eV per atom below their measured enthalpies, and made volumes 5% too small, on average. Its competing phases and elements may have used any of our builds. Put on one zero, their energies agreed within 0.13 meV per atom in nine of ten, but about one magnetic run in fifty ended in another state."}, "notes": ["The hull is built from a list of measured and predicted phases of these elements, in the same method. Most of those were relaxed by a learned potential and then loosely by DFT, which in a few left the potential's cell as it was.", "The formation energy leaves out zero-point energy, which matters with so much hydrogen, and in our tests those of compounds rich in N–H bonds lay 0.06 to 0.19 eV per atom below their measured enthalpies.", "The cohesive energy is relative to free atoms, and not to free molecules.", "An organic compound can lie far above the hull and still keep, since its bonds change only over high barriers.", "The groups are judged by their atoms' distances, and leave out bonds to metals.", "A label such as C1 counts that element's sites, in the structure's order.", "The formation energy is relative to graphite, H₂ molecules, O₂ molecules, N₂ molecules, orthorhombic S₈ and Cl₂ molecules.", "Our list of phases has no other structure of this formula, so none was compared.", "In a crystal of molecules, the gap in r²SCAN+rVV10 was typically 35 to 45% narrower than by G₀W₀ in our tests."], "structure": {"cell": {"a": 5.958, "b": 10.877, "c": 11.065, "alpha": 110.42, "beta": 99.83, "gamma": 105.28}, "sites": [["C", "2i", -0.0028, 0.343, 0.0955], ["C", "2i", 0.0411, 0.4847, 0.3264], ["C", "2i", 0.1178, 0.3965, 0.2319], ["C", "2i", 0.1406, 0.2502, 0.5724], ["C", "2i", 0.157, 0.4805, 0.7158], ["C", "2i", 0.2007, 0.6207, 0.9467], ["C", "2i", 0.2785, 0.5326, 0.8519], ["C", "2i", 0.2786, 0.9637, 0.826], ["C", "2i", 0.3491, 0.8457, 0.7387], ["C", "2i", 0.3931, 0.2168, 0.4152], ["C", "2i", 0.4492, 0.101, 0.3174], ["H", "2i", 0.1373, 0.5282, 0.4325], ["H", "2i", 0.1331, 0.9239, 0.8655], ["H", "2i", 0.1631, 0.0659, 0.4536], ["H", "2i", 0.1913, 0.7684, 0.6546], ["H", "2i", 0.2712, 0.3678, 0.2632], ["H", "2i", 0.2163, 0.0184, 0.7683], ["H", "2i", 0.2808, 0.0303, 0.2365], ["H", "2i", 0.3613, 0.4287, 0.5763], ["H", "2i", 0.4302, 0.5031, 0.8841], ["H", "2i", 0.433, 0.0416, 0.9119], ["H", "2i", 0.4057, 0.7896, 0.7963], ["H", "2i", 0.5014, 0.9615, 0.6304], ["O", "2i", 0.48, 0.3405, 0.4357], ["N", "2i", 0.2364, 0.3897, 0.6186], ["N", "2i", 0.2316, 0.172, 0.4793], ["S", "2i", 0.0798, 0.8307, 0.3768], ["Cl", "2i", 0.0979, 0.2335, 0.9809], ["Cl", "2i", 0.3459, 0.682, 0.1159]], "relaxed_in": "r²SCAN+rVV10", "before_relaxation": {"source": "a measured one from the Crystallography Open Database", "space_group": "P-1", "cell": {"a": 6.054, "b": 10.968, "c": 11.436, "alpha": 110.4, "beta": 98.03, "gamma": 104.49}, "sites": [["C", "2i", 0.0047, 0.3473, 0.1046], ["C", "2i", 0.0443, 0.4867, 0.3248], ["C", "2i", 0.1189, 0.398, 0.2322], ["C", "2i", 0.1415, 0.2498, 0.5756], ["C", "2i", 0.1458, 0.4758, 0.7122], ["C", "2i", 0.1848, 0.6139, 0.9322], ["C", "2i", 0.2612, 0.5254, 0.8403], ["C", "2i", 0.293, 0.9617, 0.8244], ["C", "2i", 0.3696, 0.8479, 0.7394], ["C", "2i", 0.3917, 0.2181, 0.4203], ["C", "2i", 0.4519, 0.105, 0.3247], ["H", "2i", 0.1219, 0.5209, 0.4113], ["H", "2i", 0.1347, 0.9242, 0.829], ["H", "2i", 0.1835, 0.0866, 0.4611], ["H", "2i", 0.2325, 0.7785, 0.6741], ["H", "2i", 0.2476, 0.3726, 0.2566], ["H", "2i", 0.2993, 0.0296, 0.789], ["H", "2i", 0.3091, 0.0429, 0.2593], ["H", "2i", 0.3336, 0.4205, 0.5844], ["H", "2i", 0.3893, 0.4995, 0.8647], ["H", "2i", 0.3964, 0.0034, 0.9094], ["H", "2i", 0.4332, 0.8052, 0.7914], ["H", "2i", 0.4911, 0.9466, 0.6313], ["O", "2i", 0.4746, 0.3393, 0.4407], ["N", "2i", 0.2266, 0.3856, 0.6165], ["N", "2i", 0.2333, 0.1739, 0.4827], ["S", "2i", 0.0656, 0.8289, 0.37], ["Cl", "2i", 0.1017, 0.2363, 0.9913], ["Cl", "2i", 0.3249, 0.6721, 0.0932]]}}, "values": {"formation_energy_eV_per_atom": -0.174, "energy_above_hull_meV_per_atom": 251, "cohesive_energy_eV_per_atom": 4.69, "band_gap_eV": 3.25, "gap_is_direct": false, "least_direct_gap_eV": 3.28, "density_g_per_cm3": 1.56, "volume_Å3_per_atom": 10.69, "magnetic_order": "none", "covalent_groups_of_non_metals_per_formula_unit": {"C11H12Cl2N2OS": 1}, "dimensions_of_bonding": 0, "is_polar": false, "nearest_neighbours_Å": {"H–N": 1.02, "C–H": 1.08, "C–O": 1.23, "C–N": 1.34, "C–C": 1.38, "C–S": 1.67, "C–Cl": 1.72}, "neighbours": {"C1 and C6": "2 C at 1.39 to 1.40 Å (120° apart) and 1 Cl at 1.72 Å", "C2, C3 and C7": "1 H at 1.08 Å and 2 C at 1.38 to 1.39 Å (C–C–C 120°)", "C4": "2 N at 1.34 and 1.38 Å (117° apart) and 1 S at 1.67 Å", "C5": "2 C at 1.39 Å and 1 N at 1.43 Å", "C8": "3 H at 1.09 Å and 1 C at 1.52 Å", "C9 and C11": "2 H at 1.09 to 1.10 Å (106° apart) and 2 C at 1.50 to 1.52 Å (C–C–C 112 to 113°)", "C10": "1 O at 1.23 Å, 1 N at 1.38 Å and 1 C at 1.50 Å", "H1, H2, H4, H5, H6, H7, H9, H10, H11 and H12": "1 C at 1.08 to 1.10 Å", "H3": "1 N at 1.03 Å, facing 1 S at 2.28 Å (N–H···S 168°)", "H8": "1 N at 1.02 Å, facing 1 O at 1.88 Å (N–H···O 132°)", "O": "1 C at 1.23 Å", "N1 and N2": "1 H at 1.02 to 1.03 Å and 2 C at 1.34 to 1.43 Å (C–N–C 122 to 129°)", "S": "1 C at 1.67 Å", "Cl1 and Cl2": "1 C at 1.72 Å"}, "lowest_mixture_of_other_formulas": [{"formula": "NH4Cl", "space_group": "P-43m", "share_of_atoms": 0.414, "formation_energy_eV_per_atom": -0.706, "structure_is_from": "the Materials Project"}, {"formula": "C", "share_of_atoms": 0.362}, {"formula": "H2O", "space_group": "R-3", "share_of_atoms": 0.103, "formation_energy_eV_per_atom": -1.067, "structure_is_from": "the Materials Project"}, {"formula": "CH4", "space_group": "I-43m", "share_of_atoms": 0.086, "formation_energy_eV_per_atom": -0.258, "structure_is_from": "the Materials Project"}, {"formula": "S", "share_of_atoms": 0.035}], "energy_above_that_mixture_meV_per_atom": 251}, "measured": ["Measured at 298 K: a = 6.054 Å, b = 10.968 Å, c = 11.436 Å, α = 110.40°, β = 98.03° and γ = 104.49° (Yusof et al., Acta Crystallographica E, 2007; COD 2215918). The relaxed volume is 7.0% smaller. In the measured cell, the relaxed fractional coordinates put every atom but H within 0.25 Å of its measured place, and every H within 0.49 Å. A measured place of H is often rough, above all where it was found with X-rays, which hardly see H and put it too near the atom that it is bonded to."], "notes_on_the_results": {"notes": ["DFT reaches this structure both by itself and after a learned potential has taken the relaxation's first steps. No distortion of lower symmetry was looked for, except any that an order of spins or orbitals brings, so the crystal may be unstable against one.", "Its volume ends 7% smaller than in the measured structure from which it began. The calculation leaves out thermal and zero-point expansion.", "The strongest bonds, judged by their lengths, form separate C₁₁H₁₂ON₂SCl₂ groups, and the shortest contact between those is H–O at 2.25 Å. Between atoms other than H it is C–O at 3.13 Å.", "No moments survive from a start with parallel spins.", "The band gap is indirect, from the zone-boundary point k = (0, 0.5, 0) to the zone-boundary point k = (0.5, −0.5, 0). The least direct gap lies at a point near k = (−0.38, 0.21, 0.33). Here k is in the reciprocal axes of the conventional cell."]}, "run_times": {"relaxation_and_ground_state": ["The learned potential PET-MAD, first guess at the structure, which DFT may not use (58 atoms): 42 s on 4 vCPUs (AMD EPYC).", "r²SCAN+rVV10 single point, 2 runs (58 atoms, 16 k-points, spin-polarised): 14 to 15 s each on 16 vCPUs (AMD EPYC).", "r²SCAN+rVV10 relaxation, 5 runs (58 atoms): from 15 s (24 k-points, 2 steps) to 36 s (16 k-points, 16 steps) on 16 vCPUs (AMD EPYC), summing to 1.9 min.", "r²SCAN+rVV10 single point with band energies, 2 runs (58 atoms, 24 k-points): 22 s (bands at 44 k-points) and 25 s (bands at 82 k-points) on 16 vCPUs.", "Together these used 53 vCPU-minutes."]}}